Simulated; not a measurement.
{"formula": "NaLa2PaN4", "space_group": "Fmm2", "property": "effective masses", "method": {"name": "r²SCAN without spin–orbit coupling or phonons, as the bare bands' conductivity masses, averaged over each edge's carriers at 300 K", "program": "The DFT code and BoltzTraP2 26.3.1", "known_error": "We have no test on f bands, whose masses depend strongly on the functional."}, "notes": ["A carrier's mass is the harmonic mean over directions.", "The distance to the next band is the least at one k-point, among the states within 0.1 eV of the edge.", "In reality an actinide's 5f bands are much changed by spin–orbit coupling and by correlation, which are left out, so the figures for any edge that is made of them are only a rough guide.", "Coordinates of k are in the reciprocal axes of the conventional cell.", "The remaining notes are on the crystal's structure and ground state.", "Few compounds of Pa have been made, so a missing competing phase is likelier than usual.", "The ground state's two gaps alone don't show whether spin–orbit coupling has inverted the bands.", "With spin–orbit coupling a gap in r²SCAN is usually too narrow, unless the bands are inverted, so it needn't be nearer the real one than the gap without."], "structure": {"cell": {"a": 7.166, "b": 10.622, "c": 7.155}, "sites": [["Na", "4a", 0, 0, 0], ["La", "8b", 0.25, 0.25, 0.2468], ["Pa", "4a", 0, 0, 0.485], ["N", "8c", 0, 0.2073, 0.497], ["N", "8d", 0.2347, 0, 0.2697]], "relaxed_in": "r²SCAN", "starting_structure": "a calculated one from the Alexandria database"}, "values": {"electron_mass_mₑ": 0.68, "electron_masses_by_direction_mₑ": {"along c": 0.45, "along a": 0.47, "along b": 38}, "electron_density_of_states_mass_mₑ": 1.5, "effective_density_of_conduction_states_at_300_K_per_cm3": 4.7e+19, "conduction_bottom_at": "Γ", "distance_to_the_next_conduction_band_eV": 1.53, "hole_mass_mₑ": 1.3, "hole_masses_by_direction_mₑ": {"along c": 0.88, "along a": 0.95, "along b": 8.7}, "hole_density_of_states_mass_mₑ": 3.3, "effective_density_of_valence_states_at_300_K_per_cm3": 1.5e+20, "valence_top_at": "zone-boundary point k = (1, 0, 0)", "distance_to_the_next_valence_band_eV": 0.04}, "ground_state": {"method": "r²SCAN", "program": "dft", "energy_above_hull_meV_per_atom": 48, "magnetic_order": "none"}, "notes_on_the_results": {"notes": ["The remaining notes are on the crystal's structure and ground state.", "At its size, the gap in r²SCAN is typically 20 to 40% too narrow, by our tests, and can be under half the real one."]}, "run_times": {"this_property": ["r²SCAN single point with band energies, 3 runs (8 atoms, 144 k-points): from 21 s (bands at 1 k-point) to 34 s (bands at 97 k-points) on 4 vCPUs (Intel Xeon), summing to 77 s.", "r²SCAN single point with band energies, 4 runs (8 atoms, 144 k-points): from 12 s (bands at 281 k-points) to 20 s (bands at 320 k-points) on 16 vCPUs (Intel Xeon), summing to 67 s.", "BoltzTraP2, band interpolation and Boltzmann transport (8 atoms, 4 bands, 682 irreducible k-points): 32 s on 4 vCPUs (Intel Xeon).", "Together these used 25 vCPU-minutes."]}}